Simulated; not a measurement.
{"formula": "BaBeF4", "space_group": "Pnma", "property": "Seebeck coefficient against doping and temperature", "of": {"carriers": "holes"}, "method": {"name": "Boltzmann equation at a constant relaxation time, on HSE06's bands with spin–orbit coupling, as our own script fitted them to its levels and r²SCAN's", "program": "The DFT code and BoltzTraP2 26.3.1", "known_error": "In our only tests with gaps over 1 eV in r²SCAN, on three oxides and TiCoSb, whose gaps reach 2.2 eV, it fell short of all 14 measured coefficients, typically by a third. Our checks add no k-points between the lines that a note describes, so a value can occasionally be off by several times what they show, above all where many bands cross near an edge, as in a supercell."}, "notes": ["Each mass is that of one parabolic band with as many holes and the same conductivity or Seebeck coefficient.", "The values without an axis are for grains of all orientations side by side.", "While one sign of carrier conducts, the coefficient depends on how the relaxation time changes with energy, and not on its length. The second set of values has scattering in proportion to the density of states, which in doped crystals missed measurements by more, nearly always falling short, and sometimes had the wrong sign.", "Doping only moves the Fermi level in the static crystal's bands, which is crude at 10²¹ per cm³. Phonon drag and polarons are left out, and whether the crystal can be so doped or so heated isn't calculated.", "The remaining notes are on the crystal's structure and ground state.", "The gap of a halide in r²SCAN is typically 25 to 35% too narrow, by our tests."], "caution": "Some of these results are doubtful; see the notes after them.", "structure": {"cell": {"a": 8.874, "b": 5.261, "c": 7.042}, "sites": [["Ba", "4c", 0.1874, 0.25, 0.1544], ["Be", "4c", 0.0539, 0.25, 0.6937], ["F", "4c", 0.1738, 0.25, 0.5361], ["F", "4c", 0.389, 0.25, 0.8715], ["F", "8d", 0.08, 0.0121, 0.8211]], "relaxed_in": "r²SCAN", "starting_structure": "a measured one from the Crystallography Open Database"}, "values": {"net_doping_per_cm3": [1e+18, 1e+19, 1e+20, 1e+21], "seebeck_coefficient_microvolt_per_K": {"300 K": [840, 642, 444, 249], "600 K": [908, 710, 511, 313], "900 K": [938, 740, 541, 343]}, "seebeck_coefficient_with_scattering_by_density_of_states_microvolt_per_K": {"300 K": [808, 610, 412, 223], "600 K": [904, 706, 508, 312], "900 K": [940, 741, 543, 345]}, "seebeck_coefficient_by_axis_microvolt_per_K": {"a": {"300 K": [902, 704, 505, 307], "600 K": [932, 733, 535, 335], "900 K": [951, 753, 554, 355]}, "b": {"300 K": [836, 638, 440, 244], "600 K": [907, 709, 510, 313], "900 K": [938, 740, 542, 343]}, "c": {"300 K": [823, 625, 427, 233], "600 K": [894, 695, 497, 300], "900 K": [926, 728, 529, 331]}}, "conductivity_over_relaxation_time_1e18_per_ohm_m_s": {"300 K": [0.0016, 0.016, 0.16, 1.5], "600 K": [0.0012, 0.012, 0.12, 1.2], "900 K": [0.001, 0.01, 0.099, 0.98]}, "conductivity_over_relaxation_time_by_axis_1e18_per_ohm_m_s": {"a": {"300 K": [0.00055, 0.0055, 0.055, 0.56], "600 K": [0.00056, 0.0056, 0.056, 0.56], "900 K": [0.00051, 0.0051, 0.051, 0.51]}, "b": {"300 K": [0.0031, 0.031, 0.31, 2.9], "600 K": [0.0022, 0.022, 0.22, 2.2], "900 K": [0.0019, 0.019, 0.19, 1.8]}, "c": {"300 K": [0.0012, 0.012, 0.12, 1.1], "600 K": [0.00078, 0.0078, 0.077, 0.75], "900 K": [0.00061, 0.0061, 0.061, 0.6]}}, "fermi_level_below_the_valence_band_top_eV": {"300 K": [-0.2, -0.14, -0.08, -0.02], "600 K": [-0.45, -0.33, -0.21, -0.09], "900 K": [-0.71, -0.54, -0.36, -0.17]}, "conductivity_mass_in_electron_masses": {"300 K": [17, 17, 17, 18], "600 K": [24, 24, 24, 24], "900 K": [28, 28, 28, 29]}, "seebeck_mass_in_electron_masses": {"300 K": [15, 15, 15, 14], "600 K": [12, 12, 12, 12], "900 K": [10, 10, 10, 10]}, "highest_power_factor_over_relaxation_time_1e10_W_per_m_K2_s": {"300 K": 9.5, "600 K": 11, "900 K": 12}, "doping_at_that_power_factor_per_cm3": {"300 K": 1e+21, "600 K": 1e+21, "900 K": 1e+21}, "seebeck_coefficient_at_that_power_factor_microvolt_per_K": {"300 K": 249, "600 K": 313, "900 K": 343}, "gap_of_these_bands_eV": 10.05}, "ground_state": {"method": "r²SCAN", "program": "dft", "energy_above_hull_meV_per_atom": 0, "magnetic_order": "none"}, "notes_on_the_results": {"notes": ["The holes are so heavy that they may hop rather than move in bands, which the calculation assumes.", "The bands are r²SCAN's, corrected by a fit to HSE06's own levels at 38 k-points. Near the edges the fit misses a point that is left out of it by about 1 meV, on average.", "The bands have a gap of 10.05 eV, against a gap of 8.70 eV in r²SCAN with spin–orbit coupling.", "Within 0.3 eV of their top, the valence bands have maxima at a point near k = (0, 0, 0.33) (one valley), at the zone-boundary point k = (0.5, 0, 0.5) (one valley, 0.01 eV lower), at the zone-boundary point k = (0, 0, 0.5) (one valley, 0.06 eV lower), at the zone-boundary point k = (0.5, 0, 0) (one valley, 0.07 eV lower) and further off at other points. Here k is in the reciprocal axes of the conventional cell. Valleys with a barrier of under 15 meV between them count as one. Where two bands cross, the interpolation can make the crossing look like a valley.", "The sums count the calculated bands' states within 1.2 eV of the band edges, with BoltzTraP2's limit on the Fermi function's argument (fd._FD_XMAX) set to 60. For the second set, our script finds the mean squared velocity at each energy in bins of 0.005 meV, on up to eight randomly shifted k-meshes.", "BoltzTraP2 interpolated the bands from 253 k-points that symmetry leaves distinct, and misses further points near the edges by about 1 meV. The crystal's lattice planes lie up to 8.9 Å apart, so each k-point near a band edge was put on a line of 12 across the zone, at right angles to those planes. As a check, the sums were repeated with lines of half as many, and with a Fourier series that is smoother from one line to the next, each time with other random shifts. That changes the given tables of Seebeck coefficients and conductivities by 3% or less, with a coefficient's size taken as at least 86 μV/K and at most 500.", "The highest power factor is sought among the dopings of 10¹⁷ to 10²¹ per cm³ that give the coefficient the carriers' own sign, and leave the Fermi level within 0.5 eV of the gap. At 300, 600 and 900 K it is still rising at one of those limits."]}, "run_times": {"this_property": ["r²SCAN+SOC single point with band energies, 4 runs (24 atoms, 36 k-points): from 16 s (bands at 8 k-points) to 49 s (bands at 61 k-points) on 16 vCPUs (AMD EPYC), summing to 2.0 min.", "Gaussian-process model of a hybrid's correction to the bands, 3 runs: 1 s each on 4 vCPUs, summing to 3 s.", "HSE06+SOC single point with band energies, 3 runs (24 atoms, 18 k-points, light settings): from 69 s (bands at 9 k-points) to 92 s (bands at 12 k-points) on 32 vCPUs (AMD EPYC), summing to 4.0 min.", "r²SCAN+SOC single point with band energies, 2 runs (24 atoms, 36 k-points): 3.8 min (bands at 88 k-points) and 4.5 min (bands at 87 k-points) on 16 vCPUs (Intel Xeon).", "BoltzTraP2, band interpolation and Boltzmann transport, 3 runs (24 atoms, 32 bands): from 44 s (180 irreducible k-points) to 48 s (253 irreducible k-points) on 4 vCPUs (AMD EPYC), summing to 2.3 min.", "BoltzTraP2, band interpolation and search for valleys (24 atoms, 32 bands, 84 irreducible k-points): 3 s on 4 vCPUs (AMD EPYC).", "Together these used 5.0 vCPU-hours."]}}